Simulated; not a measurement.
{"material": "In(101) on YAlO₃(001) (orthorhombic perovskite structure)", "family": "metal films on oxides and halides", "design": {"metal": "In(101)", "substrate": "YAlO3(001)"}, "interface": "In(101) on YAlO₃(001) (orthorhombic perovskite structure)", "metal_structure": "body-centred tetragonal", "model": "A clean film on a clean face, at 0 K. It is strained to a common cell with at least six of its atoms to a layer, and never to a smaller one or a multiple of that, even where the two lattices match, so it usually meets the face at many different sites. The work of adhesion is the work to part them, or twice the metal's surface energy if that is less. The contact angle follows from it by the Young–Dupré equation.", "method": "r²SCAN+rVV10 with PAW at 450 eV, in the DFT code. The learned potential PET-MAD searched for the face's reconstruction and the film's placing, and DFT relaxed the lowest that it found, with the ceramic's lower half held and the film's outer layers rigid. There is no dipole correction. Each material's crystal and surface energy, and an insulator's band edges, were calculated once beforehand, and aren't among this design's timed runs.", "check_against_measurements": {"summary": "The work of adhesion was compared with published wetting, mostly read at second hand (Harding 1970, Ogino 1973, Li 1992, Gladkikh 2015, and others). Nearly all is of liquid drops, whose works were divided by 0.78, the median ratio of the liquids' measured tensions to the calculated surface energies. On 46 pairs, changes were 0.73 J/m² off, against 0.84 for predicting none, but changes of substrate alone were no better than predicting none, and Fe, Co and Ni on silica came out about 1 J/m² too low. So the least change is supported only for a change of metal. A single contact angle, fitted to all pairs, does better, at 0.60. Pairs that reacted in the laboratory were left out, though some are allowed here, such as Ti on MgO. The angle was not scored, and the height and the barrier are unchecked. Three pairs that were found later, on Y₂O₃ and BaTiO₃, were missed by 0.4 to 0.6 J/m², and leave those figures nearly as they are. Only 16 of the listed crystals were compared, so the rest are unchecked, as are films of Sb, Bi and compounds.", "properties": {"work of adhesion": {"bar": "missed, with an error in a change of 0.73 J/m² where at most 0.45 was allowed, and 73% of signs right where 80% were needed", "least_change_taken_as_resolved": "0.8 J/m²"}}, "failed": {"a work of adhesion's change between two substrates": "an error in a change of 0.68 J/m², against a bar of 0.45 and 0.60 for predicting no change"}}, "warnings": ["To fit the cell, the film is strained by over 7% in one direction, far more than a thick film would hold. The work to part is that strained film's, while the metal's surface energy, which sets the contact angle and caps the work of adhesion, is the unstrained one."], "caution": "Some of these results are doubtful; see the notes after them.", "work_of_adhesion_J_per_m2": 0.72, "work_to_part_J_per_m2": 0.72, "work_to_part_before_sides_relax_J_per_m2": 0.92, "work_to_part_by_PET_MAD_J_per_m2": 0.55, "given_back_as_sides_relax_J_per_m2": {"film": 0.11, "ceramic": 0.1}, "contact_angle_degrees": 67, "metal_surface_energy_J_per_m2": 0.52, "ceramic_surface_energy_mean_of_both_faces_J_per_m2": 2.05, "first_layer_above_highest_ceramic_atom_angstrom": 2.31, "first_layer_to_nearest_ceramic_atom": {"In–O": {"least_angstrom": 2.3, "mean_angstrom": 2.88, "film_atoms": 12, "film_atoms_near_the_least": 6, "near_means_within_angstrom": 0.35}, "In–Y": {"least_angstrom": 3.32, "mean_angstrom": 3.58, "film_atoms": 12, "film_atoms_near_the_least": 8, "near_means_within_angstrom": 0.35}, "In–Al": {"least_angstrom": 3.37, "mean_angstrom": 3.77, "film_atoms": 12, "film_atoms_near_the_least": 6, "near_means_within_angstrom": 0.35}}, "in_the_top_angstrom_of_a_cell_of_the_bare_face": "3 O, 2 Y and 2 Al", "area_angstrom2": 117.3, "film_principal_strains": [0.0985, -0.0633], "angle_as_laid_between_film_shortest_in_plane_bond_and_face_shortest_repeat_degrees": 54.2, "k_mesh": [3, 2, 1], "electron_barrier_with_HSE06_edges_eV": 3.07, "ceramic_HSE06_gap_on_its_mesh_eV": 7.38, "barrier_range_over_the_middle_atoms_eV": 0.55, "barrier_definition": "The bulk's HSE06 conduction edge, lined up on the electrostatic potential at the slab's middle atoms, less the slab's r²SCAN+rVV10 Fermi level. The range is the span of those atoms' line-ups. That span is between single sites of a thin, relaxed slab, and isn't the mean's error. In 173 test designs the innermost atoms alone moved the mean by at most about 0.25 eV.", "bulk_HSE06_and_r2SCAN_edges_seconds_on_16_CPUs": 37, "crystals": ["YAlO₃ is indexed in Pnma, with a = 5.310 Å, b = 7.362 Å, c = 5.168 Å, as DFT relaxed it. It started from the Materials Project's entry mp-3792, which PET-MAD relaxed first."], "structure_relaxed_by_PET_MAD": {"cell_angstrom": [[5.31, 7.362, 0.0], [-10.621, 7.362, 0.0], [0.0, 0.0, 31.098]], "elements": ["O", "O", "O", "O", "O", "O", "O", "O", "O", "Y", "Y", "Y", "Al", "Al", "Al", "Al", "Al", "Al", "Y", "Y", "Y", "O", "O", "O", "O", "O", "O", "O", "O", "O", "O", "O", "O", "O", "O", "O", "O", "O", "O", "Y", "Y", "Y", "Al", "Al", "Al", "Al", "Al", "Al", "Y", "Y", "Y", "O", "O", "O", "O", "O", "O", "O", "O", "O", "O", "O", "O", "O", "O", "O", "O", "O", "O", "Y", "Y", "Y", "Al", "Al", "Al", "Al", "Al", "Al", "Y", "Y", "Y", "O", "O", "O", "O", "O", "O", "O", "O", "O", "O", "O", "O", "O", "O", "O", "O", "O", "O", "Y", "Y", "Y", "Al", "Al", "Al", "Al", "Al", "Al", "Y", "Y", "Y", "O", "O", "O", "O", "O", "O", "O", "O", "O", "In", "In", "In", "In", "In", "In", "In", "In", "In", "In", "In", "In", "In", "In", "In", "In", "In", "In", "In", "In", "In", "In", "In", "In", "In", "In", "In", "In", "In", "In", "In", "In", "In", "In", "In", "In", "In", "In", "In", "In", "In", "In", "In", "In", "In", "In", "In", "In"], "positions_angstrom": [[-0.938, 7.49, 5.5], [-6.248, 7.49, 5.5], [4.372, 7.49, 5.5], [-0.938, 10.914, 5.5], [-6.248, 10.914, 5.5], [-0.938, 3.552, 5.5], [-7.958, 5.521, 6.019], [2.663, 5.521, 6.019], [-2.647, 5.521, 6.019], [-5.199, 9.202, 6.329], [0.112, 1.84, 6.329], [0.112, 9.202, 6.329], [-2.489, 7.311, 6.464], [-7.8, 7.311, 6.464], [2.821, 7.311, 6.464], [-2.49, 11.093, 6.464], [-7.8, 11.093, 6.464], [-2.49, 3.731, 6.464], [-5.517, 5.521, 6.278], [-5.517, 12.883, 6.278], [-0.207, 5.521, 6.278], [-2.853, 9.202, 6.543], [-8.163, 9.202, 6.543], [2.458, 9.202, 6.543], [-4.17, 11.317, 7.418], [1.14, 3.955, 7.418], [-4.17, 3.955, 7.418], [-9.481, 7.088, 7.418], [1.14, 7.088, 7.418], [-4.17, 7.088, 7.418], [-6.878, 7.078, 8.01], [3.743, 7.078, 8.01], [-1.567, 7.078, 8.01], [-1.567, 11.327, 8.01], [-6.877, 11.327, 8.01], [-1.567, 3.965, 8.01], [-0.134, 9.202, 8.546], [-5.444, 9.202, 8.546], [-0.134, 1.84, 8.546], [-2.941, 12.883, 8.914], [2.369, 5.521, 8.914], [-2.941, 5.521, 8.914], [-5.296, 7.361, 8.976], [-10.606, 7.361, 8.976], [0.015, 7.361, 8.976], [-5.296, 11.044, 8.976], [0.015, 3.682, 8.976], [-5.296, 3.682, 8.976], [-2.412, 9.202, 9.026], [-7.722, 9.202, 9.026], [-2.412, 1.84, 9.026], [-5.172, 12.884, 9.398], [0.138, 5.521, 9.398], [-5.172, 5.521, 9.398], [-3.753, 10.72, 10.051], [1.557, 3.358, 10.051], [-3.753, 3.358, 10.051], [-3.753, 7.685, 10.051], [-9.064, 7.685, 10.051], [1.557, 7.685, 10.051], [-1.097, 7.684, 10.558], [-6.406, 7.681, 10.555], [4.215, 7.677, 10.56], [-1.096, 10.724, 10.558], [-6.406, 10.727, 10.56], [-1.097, 3.362, 10.555], [-7.828, 5.522, 11.185], [2.786, 5.523, 11.18], [-2.517, 5.522, 11.185], [-5.045, 9.203, 11.501], [0.267, 1.841, 11.503], [0.269, 9.203, 11.505], [-2.66, 7.362, 11.594], [-7.97, 7.36, 11.592], [2.646, 7.359, 11.597], [-2.661, 11.045, 11.593], [-7.975, 11.049, 11.596], [-2.658, 3.684, 11.593], [-5.592, 5.52, 11.618], [-5.602, 12.889, 11.615], [-0.278, 5.524, 11.616], [-2.789, 9.204, 12.034], [-8.094, 9.202, 12.026], [2.531, 9.204, 12.026], [-4.254, 11.321, 12.56], [1.05, 3.939, 12.547], [-4.25, 3.947, 12.562], [-9.564, 7.089, 12.564], [1.049, 7.109, 12.551], [-4.251, 7.094, 12.556], [-6.91, 7.079, 13.23], [3.7, 7.077, 13.245], [-1.602, 7.077, 13.242], [-1.601, 11.326, 13.234], [-6.921, 11.333, 13.24], [-1.6, 3.967, 13.243], [-0.225, 9.205, 13.899], [-5.537, 9.206, 13.883], [-0.215, 1.842, 13.881], [-2.915, 12.884, 14.328], [2.428, 5.525, 14.416], [-2.908, 5.523, 14.356], [-5.232, 7.328, 14.064], [-10.547, 7.328, 14.08], [0.079, 7.323, 14.066], [-5.242, 11.084, 14.068], [0.085, 3.721, 14.062], [-5.233, 3.719, 14.077], [-2.519, 9.208, 14.245], [-7.831, 9.203, 14.233], [-2.514, 1.843, 14.236], [-5.243, 12.888, 14.494], [0.098, 5.52, 14.48], [-5.228, 5.524, 14.475], [-3.748, 10.85, 15.119], [1.572, 3.482, 15.123], [-3.733, 3.489, 15.126], [-3.746, 7.568, 15.122], [-9.04, 7.559, 15.119], [1.564, 7.563, 15.126], [-3.953, 11.211, 17.332], [-3.678, 14.622, 17.361], [-6.4, 16.332, 17.432], [-9.307, 14.926, 17.365], [-1.118, 16.645, 17.558], [-3.915, 18.239, 17.383], [-8.986, 18.253, 17.386], [-11.863, 16.705, 17.577], [-6.642, 12.925, 17.522], [-6.503, 20.339, 17.49], [-11.7, 20.09, 17.407], [-14.503, 14.72, 17.38], [-7.12, 11.155, 20.209], [-5.176, 13.514, 20.241], [-8.574, 14.341, 20.298], [-12.412, 14.878, 20.204], [-3.345, 15.935, 20.231], [-6.668, 16.725, 20.354], [-10.435, 17.221, 20.298], [-13.829, 18.084, 20.27], [-5.16, 19.348, 20.161], [-8.644, 19.66, 20.24], [-11.966, 20.485, 20.359], [-10.42, 23.086, 20.234], [-5.362, 10.222, 22.899], [-3.592, 12.676, 22.899], [-7.132, 13.29, 22.899], [-10.672, 13.903, 22.899], [-1.822, 15.13, 22.899], [-5.362, 15.744, 22.899], [-8.902, 16.357, 22.899], [-12.442, 16.971, 22.899], [-3.592, 18.198, 22.899], [-7.132, 18.811, 22.899], [-10.672, 19.425, 22.899], [-8.902, 21.879, 22.899], [-5.534, 12.182, 25.598], [-3.764, 14.636, 25.598], [-7.304, 15.249, 25.598], [-10.844, 15.863, 25.598], [-1.994, 17.09, 25.598], [-5.534, 17.703, 25.598], [-9.074, 18.317, 25.598], [-12.614, 18.93, 25.598], [-9.074, 12.795, 25.598], [-7.304, 20.771, 25.598], [-10.844, 21.384, 25.598], [-14.385, 16.476, 25.598]]}, "structure_relaxed_by_DFT": {"cell_angstrom": [[5.31, 7.362, 0.0], [-10.621, 7.362, 0.0], [0.0, 0.0, 31.098]], "elements": ["O", "O", "O", "O", "O", "O", "O", "O", "O", "Y", "Y", "Y", "Al", "Al", "Al", "Al", "Al", "Al", "Y", "Y", "Y", "O", "O", "O", "O", "O", "O", "O", "O", "O", "O", "O", "O", "O", "O", "O", "O", "O", "O", "Y", "Y", "Y", "Al", "Al", "Al", "Al", "Al", "Al", "Y", "Y", "Y", "O", "O", "O", "O", "O", "O", "O", "O", "O", "O", "O", "O", "O", "O", "O", "O", "O", "O", "Y", "Y", "Y", "Al", "Al", "Al", "Al", "Al", "Al", "Y", "Y", "Y", "O", "O", "O", "O", "O", "O", "O", "O", "O", "O", "O", "O", "O", "O", "O", "O", "O", "O", "Y", "Y", "Y", "Al", "Al", "Al", "Al", "Al", "Al", "Y", "Y", "Y", "O", "O", "O", "O", "O", "O", "O", "O", "O", "In", "In", "In", "In", "In", "In", "In", "In", "In", "In", "In", "In", "In", "In", "In", "In", "In", "In", "In", "In", "In", "In", "In", "In", "In", "In", "In", "In", "In", "In", "In", "In", "In", "In", "In", "In", "In", "In", "In", "In", "In", "In", "In", "In", "In", "In", "In", "In"], "positions_angstrom": [[-0.938, 7.49, 5.5], [-6.248, 7.49, 5.5], [4.372, 7.49, 5.5], [-0.938, 10.914, 5.5], [-6.248, 10.914, 5.5], [-0.938, 3.552, 5.5], [-7.958, 5.521, 6.019], [2.663, 5.521, 6.019], [-2.647, 5.521, 6.019], [-5.199, 9.202, 6.329], [0.112, 1.84, 6.329], [0.112, 9.202, 6.329], [-2.489, 7.311, 6.464], [-7.8, 7.311, 6.464], [2.821, 7.311, 6.464], [-2.49, 11.093, 6.464], [-7.8, 11.093, 6.464], [-2.49, 3.731, 6.464], [-5.517, 5.521, 6.278], [-5.517, 12.883, 6.278], [-0.207, 5.521, 6.278], [-2.853, 9.202, 6.543], [-8.163, 9.202, 6.543], [2.458, 9.202, 6.543], [-4.17, 11.317, 7.418], [1.14, 3.955, 7.418], [-4.17, 3.955, 7.418], [-9.481, 7.088, 7.418], [1.14, 7.088, 7.418], [-4.17, 7.088, 7.418], [-6.878, 7.078, 8.01], [3.743, 7.078, 8.01], [-1.567, 7.078, 8.01], [-1.567, 11.327, 8.01], [-6.877, 11.327, 8.01], [-1.567, 3.965, 8.01], [-0.134, 9.202, 8.546], [-5.444, 9.202, 8.546], [-0.134, 1.84, 8.546], [-2.941, 12.883, 8.914], [2.369, 5.521, 8.914], [-2.941, 5.521, 8.914], [-5.296, 7.361, 8.976], [-10.606, 7.361, 8.976], [0.015, 7.361, 8.976], [-5.296, 11.044, 8.976], [0.015, 3.682, 8.976], [-5.296, 3.682, 8.976], [-2.412, 9.202, 9.026], [-7.722, 9.202, 9.026], [-2.412, 1.84, 9.026], [-5.172, 12.884, 9.398], [0.138, 5.521, 9.398], [-5.172, 5.521, 9.398], [-3.753, 10.72, 10.051], [1.557, 3.358, 10.051], [-3.753, 3.358, 10.051], [-3.753, 7.685, 10.051], [-9.064, 7.685, 10.051], [1.557, 7.685, 10.051], [-1.103, 7.691, 10.532], [-6.408, 7.687, 10.528], [4.215, 7.675, 10.535], [-1.1, 10.718, 10.528], [-6.408, 10.722, 10.536], [-1.098, 3.354, 10.529], [-7.82, 5.52, 11.16], [2.779, 5.52, 11.157], [-2.517, 5.52, 11.158], [-5.04, 9.197, 11.508], [0.268, 1.839, 11.508], [0.272, 9.204, 11.512], [-2.648, 7.358, 11.597], [-7.959, 7.356, 11.583], [2.65, 7.356, 11.59], [-2.646, 11.043, 11.582], [-7.97, 11.044, 11.595], [-2.649, 3.687, 11.592], [-5.584, 5.517, 11.636], [-5.617, 12.886, 11.632], [-0.279, 5.52, 11.642], [-2.773, 9.207, 12.016], [-8.081, 9.19, 12.006], [2.552, 9.205, 11.999], [-4.238, 11.327, 12.538], [1.048, 3.908, 12.502], [-4.249, 3.927, 12.527], [-9.55, 7.075, 12.545], [1.046, 7.137, 12.503], [-4.252, 7.112, 12.517], [-6.876, 7.063, 13.196], [3.716, 7.075, 13.201], [-1.576, 7.061, 13.206], [-1.568, 11.336, 13.196], [-6.904, 11.326, 13.197], [-1.573, 3.973, 13.207], [-0.204, 9.202, 13.88], [-5.508, 9.201, 13.863], [-0.186, 1.838, 13.863], [-2.92, 12.872, 14.282], [2.506, 5.522, 14.493], [-2.832, 5.51, 14.427], [-5.182, 7.324, 14.046], [-10.527, 7.325, 14.063], [0.123, 7.32, 14.031], [-5.223, 11.073, 14.037], [0.136, 3.718, 14.034], [-5.187, 3.71, 14.057], [-2.494, 9.223, 14.237], [-7.808, 9.171, 14.22], [-2.48, 1.826, 14.207], [-5.282, 12.879, 14.466], [0.138, 5.516, 14.432], [-5.182, 5.52, 14.468], [-3.726, 10.877, 15.081], [1.627, 3.476, 15.079], [-3.676, 3.478, 15.074], [-3.678, 7.558, 15.071], [-9.013, 7.526, 15.072], [1.604, 7.554, 15.086], [-4.312, 11.208, 17.289], [-3.518, 14.304, 17.303], [-6.278, 16.039, 17.4], [-9.687, 14.949, 17.292], [-1.15, 16.38, 17.492], [-3.958, 18.053, 17.364], [-8.809, 17.98, 17.356], [-12.08, 16.972, 17.509], [-7.001, 12.934, 17.615], [-6.495, 20.126, 17.461], [-11.358, 20.056, 17.249], [-14.37, 14.756, 17.365], [-7.371, 10.671, 20.029], [-5.436, 13.011, 20.144], [-8.246, 14.732, 20.035], [-12.647, 14.52, 20.034], [-3.735, 15.504, 20.088], [-6.491, 17.216, 20.17], [-10.699, 16.819, 20.153], [-13.476, 18.485, 20.005], [-4.835, 19.751, 20.022], [-8.937, 19.312, 20.09], [-11.746, 20.953, 20.135], [-10.106, 23.509, 20.059], [-5.475, 10.258, 22.636], [-3.704, 12.712, 22.636], [-7.245, 13.325, 22.636], [-10.785, 13.939, 22.636], [-1.934, 15.166, 22.636], [-5.475, 15.779, 22.636], [-9.015, 16.393, 22.636], [-12.555, 17.006, 22.636], [-3.704, 18.233, 22.636], [-7.245, 18.847, 22.636], [-10.785, 19.46, 22.636], [-9.015, 21.914, 22.636], [-5.647, 12.217, 25.335], [-3.876, 14.671, 25.335], [-7.417, 15.285, 25.335], [-10.957, 15.898, 25.335], [-2.106, 17.125, 25.335], [-5.647, 17.739, 25.335], [-9.187, 18.352, 25.335], [-12.727, 18.966, 25.335], [-9.187, 12.831, 25.335], [-7.417, 20.806, 25.335], [-10.957, 21.42, 25.335], [-14.497, 16.512, 25.335]]}, "notes_on_the_results": {"warnings": ["The first layer's atoms have moved sideways against one another by 1.0 Å in rms, so that layer has turned or rearranged under the rest of the film, and the results are for that structure. In PET-MAD this placing takes 0.55 J/m² to part, against a median of 0.55 for all 16."]}, "run_times": ["search of a film's placings with PET-MAD (168 atoms): 165 s on 16 vCPUs (AMD EPYC).", "r²SCAN+rVV10 relaxation of a slab, 5 runs (48 to 168 atoms): 69 to 841 s each on 16 vCPUs (AMD EPYC).", "r²SCAN+rVV10 levels of a slab (168 atoms): 196 s on 16 vCPUs (Intel Xeon)."]}